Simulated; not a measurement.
{"formula": "Y2(CO3)2(C2O4)·2H2O", "space_group": "Cmcm", "property": "Bader charges", "method": {"name": "r²SCAN+rVV10, with Bader's analysis of the density", "program": "our DFT code", "known_error": "In our tests on over 100 crystals, our DFT code's and VASP's mean charges of an element differed by 0.01 e in the median, and by about 0.3 e at most, in perchlorates, where our DFT code's match a calculation with all the electrons."}, "notes": ["Sites are numbered by element in the order of the structure's list, and are given only where an element's atoms differ by 0.05 e or more.", "A Bader charge is not an oxidation state: in a salt it's usually smaller, and in an alloy it also counts how the atoms share the space.", "Our own script averages the atoms' charges, and gives any maximum of the density on a bond between two like atoms of a non-metal or metalloid to those atoms.", "The remaining notes are on the crystal's structure and ground state.", "The gap in r²SCAN+rVV10 is typically 20 to 30% too narrow, by our tests."], "values": {"mean_charges_e": {"Y": 2.35, "H": 0.65, "C": 2.07, "O": -1.3}, "charges_of_unlike_sites_e": {"C1": 1.76, "C2": 2.38, "O1": -1.29, "O2": -1.3, "O3": -1.27, "O4": -1.32}, "mean_basin_volumes_Å3": {"Y": 11.8, "H": 1.9, "C": 4.3, "O": 15.5}}, "structure": {"cell": {"a": 14.932, "b": 7.771, "c": 9.49}, "sites": [["Y", "8e", 0.2076, 0, 0], ["H", "16h", 0.1001, 0.3954, 0.0042], ["C", "8f", 0, 0.099, 0.0069], ["C", "8g", 0.2241, 0.807, 0.25], ["O", "8e", 0.3638, 0, 0], ["O", "8g", 0.1784, 0.9485, 0.25], ["O", "16h", 0.075, 0.171, 0.0118], ["O", "16h", 0.2468, 0.2548, 0.6309]], "relaxed_in": "r²SCAN+rVV10", "starting_structure": "a measured one from the Crystallography Open Database"}, "ground_state": {"method": "r²SCAN+rVV10", "program": "our DFT code", "energy_above_hull_meV_per_atom": 4, "magnetic_order": "none"}, "notes_on_the_results": {"notes": ["The basins leave out 15% of the cell, where the density is under 0.001 electrons per bohr³.", "The remaining notes are on the crystal's structure and ground state.", "The crystal's relaxation began in space group C222_1 with 44 atoms in the primitive cell, and ended within 0.03 Å of the higher symmetry of space group Cmcm."]}, "run_times": {"this_property": ["Our DFT code, r²SCAN+rVV10 single point with Bader charges (44 atoms, 72 k-points): 34 s on 16 vCPUs (AMD EPYC)."]}}